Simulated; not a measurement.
{"formula": "SiO2", "space_group": "I-43m", "property": "infrared spectrum", "method": {"name": "r²SCAN, from the harmonic vibrations at Γ and the Born charges", "program": "dft", "known_error": "In our tests of r²SCAN on 200 measured infrared and Raman lines of 41 crystals, half of the frequencies were within 1.6% and nine in ten within 7%, soft ones worst, but no intensity was compared with a measurement."}, "notes": ["By symmetry, the optical modes are 2A1 + 4E, seen in Raman spectra alone; 7T2, seen in both Raman and infrared spectra; and 2A2 + 6T1, seen in neither.", "Only a few kinds of bond are examined in naming a mode's motion, so it may also stretch others.", "The lines are at their harmonic, transverse frequencies. Stability away from Γ wasn't calculated. Intensities are areas, averaged over directions and for a mole of the formula as it's written. A relative one has the largest as 100, and is null where symmetry forbids the line. Only the main shares of the kinetic energy are given.", "The remaining notes are on the crystal's structure and ground state.", "The gap in r²SCAN is typically 20 to 30% too narrow, by our tests."], "caution": "The crystal's structure or ground state is in some doubt; see the notes after the results.", "values": {"infrared_active_lines": 7, "strongest_line_cm-1": 1093, "its_intensity_km_per_mol": 1841, "total_intensity_km_per_mol": 2414, "highest_polar_longitudinal_frequency_cm-1": 1230, "lines": [{"frequency_cm-1": 89, "symmetry": "T1", "relative_intensity": null, "raman_active": false, "kinetic_energy": "O 68%, Si 32%"}, {"frequency_cm-1": 91, "symmetry": "T2", "relative_intensity": 0, "raman_active": true, "kinetic_energy": "O 91%"}, {"frequency_cm-1": 193, "symmetry": "A1", "relative_intensity": null, "raman_active": true, "kinetic_energy": "O 100%"}, {"frequency_cm-1": 267, "symmetry": "A2", "relative_intensity": null, "raman_active": false, "kinetic_energy": "Si 75%, O 25%"}, {"frequency_cm-1": 274, "symmetry": "T1", "relative_intensity": null, "raman_active": false, "kinetic_energy": "O 83%, Si 17%"}, {"frequency_cm-1": 309, "symmetry": "T2", "relative_intensity": 0, "raman_active": true, "kinetic_energy": "O 99%"}, {"frequency_cm-1": 316, "symmetry": "E", "relative_intensity": null, "raman_active": true, "kinetic_energy": "O 94%"}, {"frequency_cm-1": 364, "symmetry": "T2", "relative_intensity": 0, "raman_active": true, "kinetic_energy": "O 89%"}, {"frequency_cm-1": 390, "symmetry": "T1", "relative_intensity": null, "raman_active": false, "kinetic_energy": "O 50%, Si 50%"}, {"frequency_cm-1": 446, "symmetry": "T2", "relative_intensity": 25, "raman_active": true, "kinetic_energy": "O 63%, Si 37%"}, {"frequency_cm-1": 460, "symmetry": "A1", "relative_intensity": null, "raman_active": true, "kinetic_energy": "O 100%"}, {"frequency_cm-1": 477, "symmetry": "E", "relative_intensity": null, "raman_active": true, "kinetic_energy": "O 100%"}, {"frequency_cm-1": 605, "symmetry": "T1", "relative_intensity": null, "raman_active": false, "kinetic_energy": "Si 59%, O 41%"}, {"frequency_cm-1": 689, "symmetry": "E", "relative_intensity": null, "raman_active": true, "kinetic_energy": "Si 78%, O 22%"}, {"frequency_cm-1": 793, "symmetry": "T2", "relative_intensity": 3, "raman_active": true, "kinetic_energy": "Si 89%"}, {"frequency_cm-1": 809, "symmetry": "T2", "relative_intensity": 2, "raman_active": true, "kinetic_energy": "Si 83%, O 17%"}, {"frequency_cm-1": 1079, "symmetry": "A2", "relative_intensity": null, "raman_active": false, "kinetic_energy": "O 75%, Si 25%", "motion": "stretches Si–O"}, {"frequency_cm-1": 1093, "symmetry": "T2", "relative_intensity": 100, "raman_active": true, "kinetic_energy": "O 76%, Si 24%", "motion": "stretches Si–O"}, {"frequency_cm-1": 1100, "symmetry": "T1", "relative_intensity": null, "raman_active": false, "kinetic_energy": "O 77%, Si 23%", "motion": "stretches Si–O"}, {"frequency_cm-1": 1196, "symmetry": "E", "relative_intensity": null, "raman_active": true, "kinetic_energy": "O 84%, Si 16%", "motion": "stretches Si–O"}, {"frequency_cm-1": 1209, "symmetry": "T1", "relative_intensity": null, "raman_active": false, "kinetic_energy": "O 81%, Si 19%", "motion": "stretches Si–O"}]}, "structure": {"cell": {"a": 8.774}, "sites": [["Si", "12d", 0.25, 0.5, 0], ["O", "24g", 0.1452, 0.1452, 0.4597]], "relaxed_in": "r²SCAN", "starting_structure": "a calculated one from the Materials Project"}, "ground_state": {"method": "r²SCAN", "program": "dft", "energy_above_hull_meV_per_atom": 16, "magnetic_order": "none"}, "notes_on_the_results": {"notes": ["The Born charges, as means over directions and each element's atoms, are 3.28 for Si and −1.64 for O. A line's dipole needn't follow from the mean Born charges, since their principal values run from −2.91 to −0.91 for O. A flat surface's strongest phonon polariton, at which the permittivity is −1, lies at 1182 cm⁻¹.", "The remaining notes are on the crystal's structure and ground state.", "The crystal lies 16 meV per atom above another structure of this formula, a measured one (COD 9005017) in space group P3_221."]}, "run_times": {"this_property": ["r²SCAN DFPT Γ-point phonons, permittivity and Born charges with their ground state (18 atoms, 3×3×3 k-mesh, further k-points of its own for the field's response): 17 s on 16 vCPUs (Intel Xeon)."]}}